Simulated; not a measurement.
{"formula": "MgMnN2", "space_group": "R-3m", "property": "band gap and magnetic moments under pressure", "method": {"name": "r²SCAN, from cells of slightly less and more volume with the shape and atoms relaxed, at 0 K", "program": "dft", "known_error": "In our tests of r²SCAN on nine mostly stiff crystals without moments, the gap's dE/d ln V was on average 1.0 eV from the measured one and its dE/dP 7 meV per GPa, though a soft crystal's error per GPa can be many times that, and those tests say nothing of a magnet's slopes."}, "notes": ["The remaining notes are on the crystal's structure and ground state.", "r²SCAN can choose the wrong magnetic order, or give one to a crystal that really has none."], "caution": "The crystal's structure or ground state is in some doubt; see the notes after the results.", "values": {"gap_slope_with_pressure_meV_per_GPa": 4.8, "gap_slope_with_log_volume_eV": -1.04, "least_direct_gap_slope_with_log_volume_eV": -1.12, "log_moment_slope_with_log_volume": 0.53, "hydrostatic_bulk_modulus_GPa": 218}, "structure": {"cell": {"a": 2.92, "c": 14.7}, "sites": [["Mg", "3a", 0, 0, 0], ["Mn", "3b", 0, 0, 0.5], ["N", "6c", 0, 0, 0.2413]], "relaxed_in": "r²SCAN", "starting_structure": "a calculated one from the Materials Project"}, "ground_state": {"method": "r²SCAN", "program": "dft", "energy_above_hull_meV_per_atom": 0, "band_gap_eV": 1.24, "magnetic_order": "antiferromagnetic"}, "notes_on_the_results": {"notes": ["With 2% less and more volume (steps of 0.02 in ln V), and the shape and atoms relaxed, in the same magnetic order, the pressure changes by +4.55 and −4.18 GPa, which is a bulk modulus of 218 GPa. Each 1% of volume changes a by 0.33% and c by 0.35%.", "The r²SCAN gap changes by +19 meV when squeezed and by −22 meV when stretched, so dE/d ln V is −1.04 eV and dE/dP is 4.8 meV per GPa.", "The least direct gap changes by +21 meV when squeezed and by −24 meV when stretched, so its dE/d ln V is −1.12 eV and its dE/dP is 5.1 meV per GPa.", "The integral of the spin density's size, which is 0.79 μB per atom, changes by −1.05% when squeezed and by +1.08% when stretched, so d ln m/d ln V is 0.53.", "The remaining notes are on the crystal's structure and ground state.", "A non-collinear magnetic order, of which none was calculated, is likely to be lower.", "In its magnetic order, a distortion strains the crystal by up to 0.2% and shifts atoms by up to 0.02 Å, which is averaged out in the structure that is given.", "Without a U, the gap in r²SCAN of a compound with moments on an open d shell can be several times too narrow."]}, "run_times": {"this_property": ["r²SCAN relaxation in a fixed cell, 7 runs (16 atoms, 280 k-points, spin-polarised): from 11 s (1 step) to 26 s (4 steps) on 16 vCPUs (AMD EPYC), summing to 2.1 min.", "r²SCAN single point with band energies, 3 runs (16 atoms, 280 k-points, spin-polarised): from 15 s (bands at 48 k-points) to 16 s (bands at 71 k-points) on 16 vCPUs (AMD EPYC), summing to 47 s.", "Together these used 46 vCPU-minutes."]}}